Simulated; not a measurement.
{"formula": "GaN", "space_group": "P6_3mc", "property": "point defect", "of": {"defect": "interstitial Li"}, "method": {"name": "HSE06 supercell at one k-point, with the atoms relaxed from where r²SCAN left them after a search in PBEsol, and corrected for its size, with r²SCAN's changes of energy in a larger supercell of 140 atoms", "program": "VASP 6.6.1, with our DFT code for the band gap and the permittivities, and pydefect 0.10.1 for the correction", "known_error": "This sort of defect wasn't checked systematically, but donors' levels deeper than 0.1 eV were 0.3 eV from measured ones on average, and anion vacancies' 0.5 eV; those tests had no larger supercell and no relaxation in the hybrid. This method failed a later check on impurities of many sorts, though it would have passed without the cases in Ge. It missed 11 of 52 measured levels, and we allowed at most a fifth. With each missed one put at a band edge, it was off by 17% of the gap on average, and a guess of mid-gap by 24%. That leaves out 54 more, which it hadn't settled or hadn't been run for. Of the 33 in hosts other than Ge it missed 2, and was off by 9%, against that guess's 24%."}, "notes": ["Charges from +1 to −1 were calculated, in a supercell of 72 atoms whose images lie 9.5 Å apart. There, at one mean-value k-point, away from Γ, VASP relaxed eight defect structures with PBEsol, and then, with r²SCAN, the best at each charge that the defect held. A relaxation stops, often at its first step in the second functional, once it is predicted to gain under 4 meV more in the first or 8 meV in the second, and that gain is counted. One that runs out of steps may have up to 50 meV left. The size correction (after Kumagai and Oba) uses a static permittivity of 9.6 to 10.6 by axis.", "Only its likeliest places were calculated, so a lower one may have been missed. Only the nearest neighbours are listed, so longer bonds may be left out.", "The remaining notes are on the crystal's structure and ground state.", "The gap in r²SCAN is typically 20 to 30% too narrow, by our tests."], "caution": "Some of these results are doubtful; see the notes after them.", "structure": {"cell": {"a": 3.183, "c": 5.183}, "sites": [["Ga", "2b", "1/3", "2/3", 0], ["N", "2b", "1/3", "2/3", 0.3768]], "relaxed_in": "r²SCAN", "starting_structure": "a calculated one from the Materials Project"}, "values": {"host_band_gap_eV": 3.2, "stable_charges": [1, 0], "transition_levels": [{"charges": "+1/0", "above_valence_band_eV": 3.17, "below_conduction_band_eV": 0.03, "kind": "shallow donor"}]}, "ground_state": {"method": "r²SCAN", "program": "our DFT code", "energy_above_hull_meV_per_atom": 0, "magnetic_order": "none"}, "notes_on_the_results": {"notes": ["VASP then relaxed the perfect cell and two of the defect's structures in HSE06, on the same lattice. The perfect cell's atoms hardly moved. The valence-band top is the perfect cell's highest level, moved by r²SCAN's step from its k-point to the true top, and the gap of 3.2 eV is HSE06's by our DFT code.", "With r²SCAN, VASP also relaxed the states that are stable or nearly so in a larger supercell, of 140 atoms whose images lie 12.2 Å apart, and corrected them likewise. That changed their energies by −0.03 eV at +1. HSE06 wasn't run in that cell, and its energies at those charges are given the same changes.", "As the Fermi level rises through the gap, the defect's charge goes from +1 to 0. (+1/0) is shallow: no deeper state of its electron was found, and a hydrogen-like model with a calculated band mass of 0.19 free-electron masses binds it by roughly 0.027 eV. No negative state was found to be stable in the gap.", "Counting from the valence-band top, the study from r²SCAN's energies, in the same gap, has (+1/0) shallow, about 0.027 eV from the conduction-band bottom by a hydrogen-like model.", "At a charge of +1, it has 3 N at 1.95 Å and 3 Ga at 2.31 Å.", "In HSE06 some of the charge is in a band at a charge of 0, so that state is left out.", "The defect's own relaxation in HSE06 gained 0.01 eV at +1.", "These further numbers aren't settled. A state at a charge of 0 isn't counted, since some of the charge is in a band. If it is counted, then by HSE06's own states, at +1 and 0, (+1/0) lies 0.75 eV inside the conduction band. The energy of so spread an electron depends on the cell. At its one k-point, the perfect crystal's lowest empty level lies 1.11 eV above the conduction-band bottom, and the electron gains up to 0.16 eV by exchange with itself.", "A shallow level's depth isn't the hybrid's own, since the model takes its mass and permittivity from the study in r²SCAN. HSE06 often makes so wide a gap too narrow, by a few tenths of an eV or, in the widest, by over 2 eV, so levels may lie further from one edge or both than is given, and one just inside the true gap may be missed.", "The functionals r²SCAN, HSE06 and DD-RSH-CAM agree that this defect can turn positive (a donor level), and that it is stable at a charge of +1 and 0. A level counts here however deep it is, and needn't dope the crystal. The one level that can be compared is (+1/0): r²SCAN, HSE06 and DD-RSH-CAM make it shallow by the same hydrogen-like model, and differ by under 1% of the gap. These results aren't independent: each hybrid starts from r²SCAN's structures and spins and tries no other charge, and r²SCAN takes HSE06's band edges.", "Across a series of dopants between the atoms in this crystal, r²SCAN, HSE06 and DD-RSH-CAM mostly agree on the trend of the levels that all three give as values. Among 7 dopants, 11 pairs of those levels have the same charges and lie at least 5% of the gap apart in some functional, and all three put 10 of these pairs in the same order. That leaves out any level that one of them doesn't settle, on which they may agree less. On whether a dopant can turn positive, negative, both or neither anywhere in the gap, they agree for 10 of the 10 whose stable charges all three give."]}, "run_times": {"this_property": ["Our DFT code, r²SCAN single point (4 atoms, 245 k-points): 5 s on 4 vCPUs (AMD EPYC).", "Our DFT code, HSE06 single point (4 atoms, 245 k-points): 9 s on 16 vCPUs (AMD EPYC).", "Our DFT code, r²SCAN single point with band energies (4 atoms, 486 k-points, bands at 4 k-points): 3 s on 4 vCPUs (AMD EPYC).", "Our DFT code, r²SCAN DFPT Γ-point phonons, permittivity and Born charges with their ground state (4 atoms, 486 k-points, further k-points of its own for the field's response): 17 s on 4 vCPUs (AMD EPYC).", "pydefect, finite-size charge corrections, 10 runs: 3 to 5 s each on 4 vCPUs (AMD EPYC), summing to 44 s.", "Its runs, timed or not, include those on the perfect crystal, and the semilocal search for the defect's structures."]}}